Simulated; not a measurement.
{"formula": "NbV5Ga6", "space_group": "P2/m", "property": "orbital make-up of the electronic states", "method": {"name": "r²SCAN, with Löwdin's projections of the states", "program": "our DFT code", "known_error": "In our tests on 61 crystals, our DFT code and VASP agreed within 0.05 eV on a centre and 1 point on a share nine times in ten, but another choice of orbitals often changes a share by 10 to 60% of itself, and typically moves a centre by 0.1 eV, or by 0.3 for an early metal's d and 0.7 for a metal's p."}, "notes": ["Our DFT code projects the states on free atoms' orbitals, made orthogonal by Löwdin's method, and our own script averages over energy, so counts and shares are approximate.", "A shell's centre is the mean energy of the middle 80% of its filled states, over all its element's atoms, and its marks are the means around their 10% and 90% points. Its count includes its share of the bonds, so a formally empty shell has one too.", "Energies are from the Fermi level, and states are counted down to −17 eV. A shell may have gaps between its marks, so its centre is a mean and needn't be a level. Weight in a distant band can pull a mark far out, and the centre too.", "Densities of states are of both spins, and are converged to about 5%, except beside narrow peaks and in dips. Those at the Fermi level are averaged over about 0.1 eV, so beside a steep edge they take in its tail.", "The rest of the states lies in shells that aren't named, such as most elements' outer s, or in no orbital, as between the atoms. Most metals' empty p shells aren't projected on, so their neighbours' counts and shares take in part of that weight.", "The remaining notes are on the crystal's structure and ground state.", "r²SCAN can give a metal moments that are too large, or that the real one lacks, and can choose the wrong order.", "r²SCAN's large moments on V made several metals' volumes over 5% too large in our tests."], "values": {"filled_shells": {"Nb 4d": {"electrons_per_atom": 4.4, "centre_eV": -2.73, "lower_mark_eV": -6.2, "upper_mark_eV": -0.9}, "V 3d": {"electrons_per_atom": 3.9, "centre_eV": -2.04, "lower_mark_eV": -4.4, "upper_mark_eV": -0.6}, "Ga 4s": {"electrons_per_atom": 1.0, "centre_eV": -7.62, "lower_mark_eV": -10.4, "upper_mark_eV": -3.9}, "Ga 4p": {"electrons_per_atom": 2.4, "centre_eV": -3.98, "lower_mark_eV": -8.4, "upper_mark_eV": -1.5}}, "states_at_the_fermi_level_per_eV_per_atom": 0.51, "mean_states_per_eV_per_atom_in_ranges_from_the_fermi_level": {"−1.5 to 0 eV": 0.48, "−0.3 to 0 eV": 0.44, "0 to 0.3 eV": 0.63, "0 to 1.5 eV": 0.96}, "shares_at_the_fermi_level_percent": {"V 3d": 70, "Ga 4p": 14, "Nb 4d": 8, "Ga 4s": 3, "the rest": 5}, "states_at_the_fermi_level_per_eV_per_atom_of_its_element": {"Nb 4d": 0.51, "V 3d": 0.85, "Ga 4s": 0.028, "Ga 4p": 0.14}}, "structure": {"cell": {"a": 4.783, "b": 5.486, "c": 6.733, "beta": 90.54}, "sites": [["Nb", "1a", 0, 0, 0], ["V", "1b", 0, 0.5, 0], ["V", "2m", 0.3397, 0, 0.333], ["V", "2n", 0.3244, 0.5, 0.3296], ["Ga", "2j", 0.5, 0.2569, 0], ["Ga", "4o", 0.171, 0.2527, 0.662]], "relaxed_in": "r²SCAN", "starting_structure": "a calculated one from the Alexandria database"}, "ground_state": {"method": "r²SCAN", "program": "our DFT code", "energy_above_hull_meV_per_atom": 42, "magnetic_order": "antiferromagnetic"}, "notes_on_the_results": {"notes": ["Within 1.5 eV of the Fermi level the density of states, per eV and atom and averaged over about 0.1 eV, is highest (1.29) at +1.00 eV. Within 1.5 eV of the Fermi level it is lowest (0.33) at −0.95 eV."]}, "run_times": {"this_property": ["Our DFT code, r²SCAN single point with density of states (24 atoms, 168 k-points, 840-point k-mesh for the density of states, spin-polarised): 13 min on 16 vCPUs (Intel Xeon)."]}}